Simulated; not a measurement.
{"formula": "Ba2Zn2As3", "space_group": "C2/m", "property": "lattice thermal conductivity", "of": {"temperature_K": 300}, "method": {"name": "the phonons' Boltzmann equation with three-phonon, four-phonon and isotope scattering, and wave-like tunnelling between branches, on forces from r²SCAN+rVV10", "program": "The DFT code, phono3py 4.13 and FourPhonon 1.3, with our own scripts for the force constants", "known_error": "In our test of r²SCAN near 300 K on 44 crystals that are bonded in three dimensions, it lay typically 13% above single crystals' measured values and 50% above polycrystals', and one in ten was off by a factor of 2."}, "notes": ["The crystal is taken as perfectly ordered, and any mixing of its elements on one kind of site, as in a solid solution, would usually lower the conductivity, and greatly if their masses differ widely.", "The conductivity is a mean over directions, for the perfect lattice as it is at 0 K, whether or not that survives to this temperature.", "The force constants were fitted to the forces in 100 randomly displaced supercells, without the long-range forces of Born charges, for which the crystal's gap in r²SCAN+rVV10 is too narrow.", "The strongest bonds set the cubic forces' share, which says little of a loosely held atom.", "The carriers' medians are weighted by the heat that each mode carries, and that of the free path needn't be the product of the other two. These medians follow whichever modes still carry the heat, so more scattering can raise them.", "Branches are counted from the lowest at each wavevector.", "The phonons' mesh has 450 wavevectors, and a listed mode's share of the heat is that of all its equivalent wavevectors together. The modes nearest Γ also stand for the longer waves that the mesh misses, so their shares, and those of the lowest frequencies, depend on the mesh.", "Tunnelling between branches is in the conductivity, and is left out of the shares of the heat and of the medians.", "An element's sites are numbered in the order in which the structure lists them.", "Wavevectors q are in the reciprocal axes of the conventional cell."], "caution": "The crystal's structure or ground state is in some doubt; see the notes after the results.", "values": {"conductivity_W_per_m_K": 1.8, "conductivity_by_axis_W_per_m_K": {"a": 1.7, "b": 2.4, "c": 1.6}, "principal_conductivities_W_per_m_K": [1.4, 1.7, 2.4], "isotopically_pure_conductivity_W_per_m_K": 1.8, "conductivity_in_100_nm_grains_W_per_m_K": 1.4, "conductivity_by_axis_within_one_100_nm_grain_W_per_m_K": {"a": 1.2, "b": 1.8, "c": 1.2}, "frequency_below_which_heat_is_carried_in_100_nm_grains_cm-1": {"50%": 45, "90%": 102}, "percent_of_heat_by_the_lowest_three_branches_in_100_nm_grains": 66, "lattice_thermal_diffusivity_mm2_per_s": 1.2, "isochoric_heat_capacity_MJ_per_m3_K": 1.53, "heat_carriers": {"median_free_path_nm": 28, "median_speed_km_per_s": 2.1, "median_lifetime_ps": 14, "percent_of_heat_capacity_that_carries_half_the_heat": 0.81}, "frequency_below_which_heat_is_carried_cm-1": {"50%": 36, "90%": 96}, "percent_of_heat_by_frequency_cm-1": {"0 to 40": 56, "40 to 60": 22, "60 to 80": 7, "80 to 100": 7, "100 to 120": 5, "over 120": 3}, "percent_of_heat_by_branch": {"1": 28, "2": 22, "3": 24, "4": 3, "5": 2, "6": 1, "7 to 42": 19}, "modes_that_carry_the_most_heat": [{"branch": 3, "at": "q = (0, 1/15, 0)", "equivalent_wavevectors": 2, "frequency_cm-1": 20, "speed_km_per_s": 4.0, "lifetime_ps": 51, "percent_of_heat": 3.5}, {"branch": 3, "at": "q = (1/3, 0, 0)", "equivalent_wavevectors": 2, "frequency_cm-1": 32, "speed_km_per_s": 3.8, "lifetime_ps": 27, "percent_of_heat": 2.4}, {"branch": 3, "at": "q = (1/3, 1/15, −1/5)", "equivalent_wavevectors": 4, "frequency_cm-1": 35, "speed_km_per_s": 4.0, "lifetime_ps": 15, "percent_of_heat": 2.3}, {"branch": 3, "at": "q = (0, 1/15, 1/5)", "equivalent_wavevectors": 4, "frequency_cm-1": 35, "speed_km_per_s": 3.9, "lifetime_ps": 15, "percent_of_heat": 2.3}, {"branch": 3, "at": "q = (0, 0, 1/5)", "equivalent_wavevectors": 2, "frequency_cm-1": 25, "speed_km_per_s": 3.7, "lifetime_ps": 26, "percent_of_heat": 2.1}, {"branch": 3, "at": "q = (1/3, 1/15, 0)", "equivalent_wavevectors": 4, "frequency_cm-1": 37, "speed_km_per_s": 3.5, "lifetime_ps": 18, "percent_of_heat": 2.1}, {"branch": 3, "at": "q = (1/3, 0, −1/5)", "equivalent_wavevectors": 2, "frequency_cm-1": 29, "speed_km_per_s": 4.2, "lifetime_ps": 17, "percent_of_heat": 1.9}, {"branch": 1, "at": "q = (1/3, 1/15, 0)", "equivalent_wavevectors": 4, "frequency_cm-1": 20, "speed_km_per_s": 2.1, "lifetime_ps": 44, "percent_of_heat": 1.9}], "heat_capacity_weighted_anharmonic_linewidth_percent_of_frequency": 2.7, "cubic_forces_at_classical_thermal_displacements_percent_of_harmonic": 22, "four_phonon_percent_of_heat_carrying_phonons_scattering": 7, "tunnelling_percent_of_conductivity": 9}, "structure": {"cell": {"a": 16.971, "b": 4.372, "c": 12.284, "beta": 126.45}, "sites": [["Ba", "4i", 0.108, 0, 0.4484], ["Ba", "4i", 0.2336, 0, 0.8371], ["Zn", "4i", 0.0837, 0, 0.1402], ["Zn", "4i", 0.4633, 0, 0.1865], ["As", "4i", 0.1016, 0, 0.9486], ["As", "4i", 0.3586, 0, 0.721], ["As", "4i", 0.4305, 0, 0.3773]], "relaxed_in": "r²SCAN+rVV10", "starting_structure": "a calculated one, made by putting other elements into a structure from the Materials Project or the Crystallography Open Database and relaxing it with the learned potential PET-OMat"}, "ground_state": {"method": "r²SCAN+rVV10", "program": "dft", "energy_above_hull_meV_per_atom": 22, "magnetic_order": "none"}, "notes_on_the_results": {"notes": ["The direction of the lowest principal value lies 12° from the normal to a and b.", "The conductivity would be 7% higher without four-phonon scattering, and 1% lower in the relaxation-time approximation.", "Our own correction for the longest sound waves, which phono3py's mesh samples poorly, gives 13% of the conductivity.", "The grains' walls are taken to scatter every phonon. The conductivity in grains includes 0.17 W/(m K) of tunnelling, which was calculated again with the walls' scattering added to the modes' widths. The values by axis within one grain include tunnelling.", "Tunnelling isn't calculated again for the mean values without four-phonon scattering and with one isotope of each element, but is held at 0.17 W/(m K).", "By the fitted force constants, the lowest optical mode at Γ is 56 cm⁻¹, moving the atoms mostly along b, with 54% of its kinetic energy on As (43% on As3) and 40% on Ba (39% on Ba2); and the lowest mode of the waves that double the cell, at q = (0, 0, 1/2), is 34 cm⁻¹, moving the atoms mostly along a, with 35% of its kinetic energy on Zn (20% on Zn1 and 15% on Zn2), 35% on Ba (34% on Ba2) and 31% on As (16% on As1 and 12% on As2). Under 40 cm⁻¹ the fit can be off by tens of cm⁻¹, and can hide a weak instability. A mode can be low because its atoms are heavy, so these shares needn't show which atom is held most loosely.", "A separate calculation of its harmonic spectrum, by frozen waves, found no imaginary mode at its own wavevectors.", "The remaining notes are on the crystal's structure and ground state.", "In r²SCAN+rVV10, a gap as narrow as this crystal's is often half the real one, or less."]}, "run_times": {"this_property": ["Drawing of randomly displaced supercells: 1 s on 4 vCPUs (Intel Xeon).", "r²SCAN+rVV10 single point, 104 runs: from 14 s (42 atoms, 12 k-points) to 2.7 min (70 atoms, 24 k-points) on 16 vCPUs, summing to 94 min.", "phono3py and FourPhonon, phonon Boltzmann transport with three-phonon scattering and randomly sampled four-phonon processes, after a fit of force constants to given forces (14 atoms, 450 three-phonon q-points): 4.4 min on 16 vCPUs (Intel Xeon).", "Together these used 26 vCPU-hours."]}}